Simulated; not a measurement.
{"formula": "CsFe2Se3", "space_group": "Cmcm", "property": "phonon spectrum", "method": {"name": "harmonic phonons by finite displacements in r²SCAN+rVV10", "program": "The DFT code for the forces and phonopy 4.13 for the interpolation, with our own scripts for the force constants and sums", "known_error": "In our tests of r²SCAN on magnetic insulators, mostly with a U, the highest optical frequency at Γ, without any longitudinal shift, was typically 1% from the measured one and at worst 35% (17 crystals), and the entropy, which lacks the spins' part, up to 22% too low (4)."}, "notes": ["The force constants are from frozen waves at 8 distinct wavevectors, on a superlattice that is at least 11 Å across.", "Its magnetic state has less symmetry than its space group, as has any distortion that comes with it, which can split modes, and where it makes two kinds of one named point, the softer is listed.", "The LO–TO splitting is from Born charges and ε∞ found by perturbation theory with PBEsol+U, on the crystal as relaxed in PBEsol+U, with a U of 3.5 eV on Fe, so the longitudinal modes and the highest frequency are less sure than the rest.", "The sums over the modes are given whether or not the crystal survives to each temperature, and leave out anharmonicity, thermal expansion and the spins' part.", "An instability between the calculated wavevectors could be missed, as could a weak one to a uniform strain.", "The Debye temperature is that of a Debye spectrum with the same mean frequency, and can lie far from the usual one, which rests on the sound waves.", "The dispersion's lines are in the reciprocal axes of the conventional cell, and run from Γ up to the wave that doubles the primitive cell. A point with * is interpolated, which is least sure for the lowest branches, and can make a real mode imaginary. At ζ = 0 the longitudinal modes have their shift for that direction. The moments make some equivalent directions unlike. Each line is only one of those, and its indices don't say which.", "Wavevectors q are in the reciprocal axes of the conventional cell. After ≡ comes the shortest equivalent one.", "The remaining notes are on the crystal's structure and ground state.", "Without a U, the gap in r²SCAN+rVV10 of a compound with moments on an open d shell can be several times too narrow.", "r²SCAN+rVV10 can choose the wrong magnetic order, or give one to a crystal that really has none."], "values": {"has_imaginary_modes": false, "highest_frequency_cm-1": 316, "optical_frequencies_at_gamma_cm-1": [31, 48, 57, 58, 64, 64, 67, 72, 74, 87, 88, 91, 93, 107, 110, 117, 136, 141, 176, 178, 197, 198, 222, 225, 248, 249, 251, 260, 269, 276, 295, 307, 313], "frequencies_at_zone_boundary_cm-1": {"q = (1/2, 1/2, 0)": [19, 33, 36, 45, 46, 53, 54, 59, 62, 62, 72, 81, 87, 87, 92, 96, 110, 110, 118, 135, 139, 176, 179, 196, 196, 222, 225, 248, 249, 251, 259, 272, 276, 295, 305, 316], "q = (1, 0, 0) ≡ (0, 1, 0)": [29, 37, 40, 41, 54, 56, 57, 59, 62, 64, 73, 73, 86, 88, 92, 97, 111, 111, 117, 133, 138, 176, 177, 194, 196, 223, 225, 248, 249, 251, 260, 272, 275, 296, 310, 311], "q = (0, 0, 1/2)": [40, 40, 50, 50, 57, 57, 58, 58, 61, 61, 68, 68, 81, 81, 102, 102, 103, 103, 113, 113, 157, 157, 186, 186, 223, 223, 246, 246, 246, 246, 272, 272, 294, 294, 296, 296], "q = (1/2, 1/2, 1/2)": [44, 44, 46, 46, 54, 54, 59, 59, 70, 70, 72, 72, 79, 79, 102, 102, 102, 102, 114, 114, 157, 157, 185, 185, 222, 222, 246, 246, 246, 246, 270, 270, 294, 294, 296, 296], "q = (1, 0, 1/2)": [47, 47, 48, 48, 51, 51, 61, 61, 68, 68, 74, 74, 85, 85, 100, 100, 101, 101, 115, 115, 155, 155, 184, 184, 222, 222, 245, 245, 246, 246, 269, 269, 293, 293, 297, 297]}, "dispersion_cm-1": {"(ζ, 0, 0)": {"ζ = 0": [0, 0, 0, 31, 48, 57, 58, 64, 67, 70, 72, 74, 87, 88, 92, 93, 107, 110, 117, 136, 141, 176, 189, 197, 198, 222, 225, 248, 249, 251, 260, 272, 276, 295, 307, 313], "ζ = 1/2*": [25, 35, 35, 39, 48, 51, 54, 58, 62, 64, 72, 81, 87, 87, 92, 95, 110, 110, 118, 134, 139, 176, 180, 196, 197, 222, 225, 248, 249, 251, 259, 273, 275, 295, 304, 316], "ζ = 1": [29, 37, 40, 41, 54, 56, 57, 59, 62, 64, 73, 73, 86, 88, 92, 97, 111, 111, 117, 133, 138, 176, 177, 194, 196, 223, 225, 248, 249, 251, 260, 272, 275, 296, 310, 311]}, "(0, ζ, 0)": {"ζ = 0": [0, 0, 0, 31, 48, 58, 63, 64, 64, 67, 74, 75, 87, 88, 91, 93, 107, 110, 117, 136, 141, 176, 178, 197, 198, 222, 225, 248, 249, 251, 260, 269, 276, 295, 311, 313], "ζ = 1/2*": [19, 22, 29, 39, 49, 55, 57, 64, 64, 69, 73, 74, 87, 88, 90, 96, 109, 110, 117, 135, 140, 176, 177, 196, 197, 222, 225, 248, 249, 251, 260, 270, 275, 295, 311, 312], "ζ = 1": [29, 37, 40, 41, 54, 56, 57, 59, 62, 64, 73, 73, 86, 88, 92, 97, 111, 111, 117, 133, 138, 176, 177, 194, 196, 223, 225, 248, 249, 251, 260, 272, 275, 296, 310, 311]}, "(0, 0, ζ)": {"ζ = 0": [0, 0, 0, 31, 48, 57, 58, 64, 64, 69, 72, 74, 87, 88, 91, 93, 107, 110, 117, 136, 141, 176, 178, 197, 198, 222, 226, 248, 251, 260, 269, 271, 276, 295, 307, 313], "ζ = 1/4*": [21, 30, 40, 46, 50, 54, 57, 59, 65, 68, 74, 75, 75, 84, 89, 94, 110, 111, 111, 132, 144, 171, 179, 195, 207, 226, 233, 247, 250, 255, 272, 274, 278, 294, 303, 308], "ζ = 1/2": [40, 40, 50, 50, 57, 57, 58, 58, 61, 61, 68, 68, 81, 81, 102, 102, 103, 103, 113, 113, 157, 157, 186, 186, 223, 223, 246, 246, 246, 246, 272, 272, 294, 294, 296, 296]}}, "density_of_states": {"bin_width_cm-1": 20, "percent_of_modes": [1, 5, 15, 14, 10, 9, 3, 2, 4, 5, 2, 5, 10, 6, 6, 4]}, "mean_frequency_cm-1": 147, "mean_frequency_by_element_cm-1": {"Cs": 56, "Fe": 206, "Se": 138}, "debye_temperature_of_the_mean_frequency_K": 282, "widest_gap_cm-1": 0, "zero_point_energy_meV_per_atom": 27.3, "vibrational_free_energy_meV_per_atom": {"50 K": 26, "100 K": 20, "200 K": -5, "298 K": -42, "600 K": -195, "1000 K": -459}, "vibrational_entropy_J_per_K_mol_atoms": {"50 K": 7.3, "100 K": 16.8, "200 K": 30.6, "298 K": 39.8, "600 K": 56.7, "1000 K": 69.3}, "isochoric_heat_capacity_J_per_K_mol_atoms": {"50 K": 10.4, "100 K": 17.1, "200 K": 22.2, "298 K": 23.6, "600 K": 24.6, "1000 K": 24.8}, "isochoric_specific_heat_at_298_K_J_per_g_K": 0.294, "mean_on_site_force_constant_N_per_m": {"Cs": 27, "Fe": 164, "Se": 117}, "rms_displacement_along_one_axis_at_298_K_Å": {"Cs": 0.151, "Fe": 0.118, "Se": 0.131}, "rms_displacement_along_one_axis_at_0_K_Å": {"Cs": 0.049, "Fe": 0.047, "Se": 0.048}, "rms_displacement_by_axis_at_298_K_Å": {"Cs": {"a": 0.149, "b": 0.162, "c": 0.141}, "Fe": {"a": 0.117, "b": 0.137, "c": 0.097}, "Se": {"a": 0.132, "b": 0.145, "c": 0.113}}}, "measured": ["Measured: Debye temperature 164 K (single crystal, calorimetric, T^3 term of the low-temperature specific heat)."], "structure": {"cell": {"a": 9.711, "b": 11.84, "c": 5.733}, "sites": [["Cs", "4c", 0, 0.1626, 0.25], ["Fe", "8e", 0.3615, 0, 0], ["Se", "4c", 0, 0.6225, 0.25], ["Se", "8g", 0.2295, 0.8874, 0.25]], "relaxed_in": "r²SCAN+rVV10", "starting_structure": "a calculated one from the Materials Project"}, "ground_state": {"method": "r²SCAN+rVV10", "program": "dft", "energy_above_hull_meV_per_atom": 0, "magnetic_order": "antiferromagnetic"}, "notes_on_the_results": {"notes": ["The optical frequencies at Γ are without the shift of the longitudinal modes, which takes none above the highest.", "The zone's boundary is listed only where a wave doubles the cell. The softest mode there has 51% of its kinetic energy on Se, 26% on Fe and 23% on Cs.", "The spectrum has no gap wider than 6 cm⁻¹.", "The forces are those of its calculated antiferromagnetic order at 0 K."]}, "run_times": {"this_property": ["r²SCAN+rVV10 single point, 92 runs (spin-polarised): from 26 s (24 atoms, 32 k-points) to 75 s (48 atoms, 16 k-points) on 16 vCPUs (AMD EPYC), summing to 77 min.", "PBEsol+U single point (24 atoms, 18 k-points, spin-polarised): 29 s on 4 vCPUs (AMD EPYC).", "PBEsol+U single point (24 atoms, 60 k-points, spin-polarised): 25 s on 16 vCPUs (AMD EPYC).", "PBEsol+U relaxation (24 atoms, 18 k-points, spin-polarised, 5 steps): 26 s on 16 vCPUs (AMD EPYC).", "PBEsol+U single point with band energies, 3 runs (24 atoms, 60 k-points, spin-polarised): from 31 s (bands at 8 k-points) to 82 s (bands at 94 k-points) on 16 vCPUs (AMD EPYC), summing to 2.4 min.", "PBEsol+U DFPT permittivity and Born charges with their ground state (24 atoms, 32 k-points, further k-points of its own for the field's response, spin-polarised): 3.0 min on 16 vCPUs (AMD EPYC).", "phonopy, phonon spectrum and thermal properties from given force constants (12 atoms): 3 s on 4 vCPUs (AMD EPYC).", "phonopy, phonon density of states from given force constants (12 atoms): 2 s on 4 vCPUs (AMD EPYC).", "phonopy, phonon dispersion from given force constants (12 atoms): 2 s on 4 vCPUs (AMD EPYC).", "Together these used 22 vCPU-hours."]}}